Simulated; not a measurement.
{"formula": "Mn2ScO6", "space_group": "P-31m", "property": "magnetic moments under pressure", "method": {"name": "r²SCAN+U (U = 1.7 eV on Mn), from cells of slightly less and more volume with the shape and atoms relaxed, at 0 K", "program": "dft", "known_error": "In our tests of r²SCAN on three strongly magnetic metals, the net moment's fall with pressure was within 12% of the measured one in two of them, but three times too small in YFe₂, and in 29 crystals whose d ln m/d ln V was 1 or more, another meta-GGA found no magnetic order in half, and typically differed by a factor of two in the rest."}, "notes": ["The remaining notes are on the crystal's structure and ground state.", "r²SCAN+U can choose the wrong magnetic order, or give one to a crystal that really has none."], "caution": "The crystal's structure or ground state is in some doubt; see the notes after the results.", "values": {"log_moment_slope_with_log_volume": 0.77, "hydrostatic_bulk_modulus_GPa": 180}, "structure": {"cell": {"a": 4.874, "c": 4.491}, "sites": [["Mn", "2c", "1/3", "2/3", 0], ["Sc", "1b", 0, 0, 0.5], ["O", "6k", 0.3553, 0, 0.2279]], "relaxed_in": "r²SCAN+U (U = 1.7 eV on Mn)", "starting_structure": "a calculated one from the Alexandria database"}, "ground_state": {"method": "r²SCAN+U", "program": "dft", "energy_above_hull_meV_per_atom": 82, "magnetic_order": "ferromagnetic"}, "notes_on_the_results": {"notes": ["With 2% less and more volume (steps of 0.02 in ln V), and the shape and atoms relaxed, in the same magnetic order, the pressure changes by +3.76 and −3.45 GPa, which is a bulk modulus of 180 GPa. Each 1% of volume changes a by 0.24% and c by 0.52%.", "The integral of the spin density's size, which is 0.76 μB per atom, changes by −1.54% when squeezed and by +1.55% when stretched, so d ln m/d ln V is 0.77. The net moment doesn't change.", "The remaining notes are on the crystal's structure and ground state.", "The crystal comes out as a metal with its U, which suits insulators: a U favours moments, and an order of charges or orbitals that would open a gap can be missed."]}, "run_times": {"this_property": ["r²SCAN+U relaxation in a fixed cell, 5 runs (9 atoms, 1,100 k-points, spin-polarised): from 13 s (1 step) to 25 s (3 steps) on 16 vCPUs (Intel Xeon), summing to 93 s."]}}